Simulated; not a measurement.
{"formula": "UCuAs2", "space_group": "P4/nmm", "property": "phonon-limited electrical resistivity", "method": {"name": "An attempt at harmonic phonons and their coupling to each spin's electrons by linear response in PBEsol, without spin–orbit coupling, and then at the Boltzmann equation with the spins held as they came out, whose result our own script scales to the converged plasma energies", "program": "dft"}, "notes": ["Magnons and disorder of the spins are left out. They add to the resistivity and mix the two spins' currents, the more so the nearer the ordering temperature is, which isn't calculated here. PBEsol treats the f electrons of U as ordinary band electrons, which is wrong where they are nearly localised. Spin–orbit coupling, which mixes the spins, is left out too, and may matter with U.", "These numbers are for spins that are held in order, which can itself make directions differ. If the real crystal orders only below 300 K, or not at all, then at 300 K its current isn't polarised, and any disordered moments may scatter more than the phonons do.", "It's in PBEsol since we don't run r²SCAN's linear response on magnets.", "The remaining notes are on the crystal's structure and ground state.", "A partly filled 5f shell has several states in r²SCAN, and a calculation can end in one that is up to 0.1 eV per atom above the lowest, with another gap and another ranking of the magnetic orders. In our tests, r²SCAN's volumes for metals with moments on uranium ran from 4% too small to 7% too large.", "DFT can miss strong correlation in the 5f bands of uranium, so the real states at the Fermi level may be quite different.", "r²SCAN can give a metal moments that are too large, or that the real one lacks, and can choose the wrong order."], "caution": "Some of these results are doubtful; see the notes after them.", "values": {"resistivity_300K_microohm_cm": null}, "structure": {"origin_choice": 2, "cell": {"a": 3.962, "c": 9.673}, "sites": [["U", "2c", 0.25, 0.25, 0.2659], ["Cu", "2a", 0.75, 0.25, 0], ["As", "2b", 0.75, 0.25, 0.5], ["As", "2c", 0.25, 0.25, 0.8413]], "relaxed_in": "r²SCAN", "starting_structure": "a calculated one from the Materials Project"}, "measured": ["The measured Curie temperature is 133 K, by magnetic and transport measurements, on a single crystal (Kaczorowski et al., Journal of Physics Condensed Matter, 1991)."], "ground_state": {"method": "r²SCAN", "program": "dft", "energy_above_hull_meV_per_atom": 28, "magnetic_order": "ferromagnetic", "kind_of_order_is_decided_in_this_method": false}, "notes_on_the_results": {"notes": ["No value is given. Its Fermi surface has features that are too fine for the mesh. There were 3 runs, in which the phonons' mesh, the k-points and the Fermi surface's mesh stood for supercells of the following widths. At 11, 33 and 88 Å, the Fermi surface wasn't well resolved. At 11, 33 and 132 Å, the same happened. At 11, 33 and 177 Å, the same happened. No larger mesh was tried, by our limits on a calculation's memory and time.", "The run's numbers follow all the same. They may be far off.", "The DFT code relaxed the crystal again in PBEsol, starting from the ground state's magnetic order, where its volume is 6.2% smaller. The moments within its atoms' spheres are 19% below the ground state's, and its net moment is 2.13 μB per formula unit, against the ground state's 2.45. Linear response gave its harmonic phonons and their coupling to each spin's electrons, on a mesh that stands for a supercell 11 Å wide.", "With the spins held as they came out, the Boltzmann equation gives a perfect crystal 35.9 μΩ cm from phonons at 300 K, as the inverse of its mean conductivity. It is 26.5 in the plane of a and b, and 121 along c. The mean free path, weighted by the current, is 6.84 nm.", "Carriers, in PBEsol: those of the majority spin have a plasma energy of 1.35 eV and 2.44 states per eV per atom, with λ = 0.30 and λ_tr = 0.38. Those of the minority have a plasma energy of 2.74 eV and 0.20 states per eV per atom, with λ = 0.21 and λ_tr = 0.31. λ_tr counts each collision by how much it turns the current.", "By Ziman's formula, each spin's conductivity goes as its plasma energy squared over λ_tr. If only phonons scatter, and no collision flips a spin, the current's spin polarisation is then −67% in the mean over directions, and runs from −77% to +47% with the direction.", "By Drude's formula, the resistivity is scaled from the plasma energies on the Fermi surface's mesh to the converged ones. On half as many points along each axis of that mesh, it differs by up to 3%. For any spin that carries much of the current, the full mesh's density of states is within 3% of the converged one. These numbers are from the run at 11, 33 and 177 Å. At q = (0, 0, 0.5), q = (0.5, 0, 0.5) and q = (0.5, 0.5, 0.5) in the reciprocal axes of the cell that is given, where a distortion would double the primitive cell, the phonons are merely interpolated, so an instability there could be missed.", "The remaining notes are on the crystal's structure and ground state.", "The crystal lies 28 meV per atom above another structure of this formula, one from the Materials Project in space group P4/nmm, which starts out like this one and relaxes to a lower minimum.", "The ground state's moments on uranium are the spins alone, without the orbital moments that spin–orbit coupling brings. The real moments on uranium, and their order, may be quite different, and in many such metals they vanish.", "The magnetic order is undecided, since the lowest states are too close to rank with confidence.", "The magnetic order is in doubt, since the runs that ranked the orders may have filled the orbitals differently.", "Spin–orbit coupling takes the ground state's density of states at the Fermi level from 0.64 to 0.88 per eV per atom. So large a change may come from a sharp peak, and is then unreliable."], "on_the_method": {"known_error": "It leaves out magnons and disorder of the spins, and in our tests it gave 0.24 to 0.79 times the measured resistivities of seven magnets that are ordered at 300 K, and Fe's current a polarisation of 21%, against 77% measured in a film (arXiv:2412.20531), but no crystal in those tests has f electrons among its bands. Those runs had passed the checks that this one failed."}}, "run_times": {"this_property": ["PBEsol single point, 2 runs (8 atoms, spin-polarised): 7 s (64 k-points) and 37 s (600 k-points) on 4 vCPUs (Intel Xeon).", "PBEsol relaxation (8 atoms, 256 k-points, spin-polarised, 6 steps): 69 s on 4 vCPUs (AMD EPYC).", "PBEsol DFPT electron–phonon coupling with its ground state and Boltzmann resistivity, 3 runs (8 atoms, 216 k-points, 8-point q-mesh, spin-polarised): from 11 min (4,096-point fine k- and q-mesh) to 2.2 h (32,768-point fine k- and q-mesh) on 60 vCPUs, summing to 3.5 h.", "Together these used 207 vCPU-hours."]}}